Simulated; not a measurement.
{"formula": "Ca2ScHfAs4", "space_group": "P2/m", "property": "Bader charges", "method": {"name": "r²SCAN, with Bader's analysis of the density", "program": "our DFT code", "known_error": "In our tests on over 100 crystals, our DFT code's and VASP's mean charges of an element differed by 0.01 e in the median, and by about 0.3 e at most, in perchlorates, where our DFT code's match a calculation with all the electrons."}, "notes": ["A Bader charge is not an oxidation state: in a salt it's usually smaller, and in an alloy it also counts how the atoms share the space.", "Our own script averages the atoms' charges, and gives any maximum of the density on a bond between two like atoms of a non-metal or metalloid to those atoms.", "Electrons between the atoms, as in an electride, count as an atom's unless the density has a maximum there.", "The values leave out spin–orbit coupling."], "structure": {"cell": {"a": 6.869, "b": 3.96, "c": 7.146, "beta": 108.6}, "sites": [["Ca", "1a", 0, 0, 0], ["Ca", "1e", 0.5, 0.5, 0], ["Sc", "1f", 0, 0.5, 0.5], ["Hf", "1g", 0.5, 0, 0.5], ["As", "2m", 0.2444, 0, 0.7229], ["As", "2n", 0.2621, 0.5, 0.2773]], "relaxed_in": "r²SCAN", "starting_structure": "a calculated one from the Alexandria database"}, "values": {"mean_charges_e": {"Ca": 1.42, "Sc": 1.68, "Hf": 1.88, "As": -1.6}, "mean_basin_volumes_Å3": {"Ca": 13.8, "Sc": 11.2, "Hf": 14.3, "As": 32.8}}, "ground_state": {"method": "r²SCAN", "program": "our DFT code", "energy_above_hull_meV_per_atom": 40, "magnetic_order": "none"}, "run_times": {"this_property": ["Our DFT code, r²SCAN single point with Bader charges (8 atoms, 480 k-points): 16 s on 16 vCPUs (AMD EPYC)."]}}